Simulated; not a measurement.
{"formula": "VMnRu2", "space_group": "Fm-3m", "property": "Mössbauer parameters", "of": {"nucleus": "99Ru"}, "method": {"name": "r²SCAN", "program": "dft", "known_error": "In our tests its isomer shifts missed 11 measured ones by 0.06 mm/s on average, of a range of 1.9."}, "notes": ["The parameters are for atoms at rest. Velocities are for the γ ray of 89.4 keV.", "The hyperfine field rests on the calculated magnetic order, leaves out its orbital and dipolar parts, which can be as large, and isn't given as a value. In our tests on two oxides, with parallel spins, it was 0.9 and 2.9 times the measured one.", "The isomer shift is against Ru metal, from the density at the nucleus by a straight line that is fitted to the measured shifts of 11 sites. Four of those are complex ions, which we calculated in salts of our own choice.", "The remaining notes are on the crystal's structure and ground state.", "r²SCAN can give a metal moments that are too large, or that the real one lacks, and can choose the wrong order."], "values": {"sites": {"Ru": {"isomer_shift_mm_per_s": -0.04, "quadrupole_coupling_mm_per_s": 0, "contact_hyperfine_field_T": null}}}, "structure": {"cell": {"a": 5.989}, "sites": [["V", "4a", 0, 0, 0], ["Mn", "4b", 0.5, 0.5, 0.5], ["Ru", "8c", 0.25, 0.25, 0.25]], "relaxed_in": "r²SCAN", "starting_structure": "a calculated one from the Open Quantum Materials Database"}, "ground_state": {"method": "r²SCAN", "program": "dft", "energy_above_hull_meV_per_atom": 0, "magnetic_order": "ferromagnetic"}, "notes_on_the_results": {"notes": ["At Ru the calculation gives a contact hyperfine field of −28.8 T, counted as positive along the crystal's net spin moment.", "By Löwdin's projections, Ru's d orbitals hold 7.42 electrons. These counts move charge from anions to cations, so they compare only between sites with like neighbours, and to about 0.03 electron."]}, "run_times": {"this_property": ["r²SCAN single point with electric field gradients (4 atoms, 26×26×26 k-mesh, spin-polarised): 39 s on 16 vCPUs (AMD EPYC).", "r²SCAN single point with electric field gradients (4 atoms, 19×19×19 k-mesh, spin-polarised): 40 s on 4 vCPUs (AMD EPYC).", "r²SCAN single point (4 atoms, 16×16×16 k-mesh, spin-polarised): 39 s on 4 vCPUs (AMD EPYC).", "Together these used 16 vCPU-minutes."]}}